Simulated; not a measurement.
{"formula": "Al2AsP", "space_group": "I-42d", "property": "relaxed structure and formation energy", "method": {"name": "r²SCAN", "program": "dft", "known_error": "On compounds other than oxides and halides in our tests, it missed measured formation enthalpies by 0.06 eV per atom and volumes by 1.6% on average. Its competing phases and elements may have used one too. Put on one zero, their energies agreed within 0.13 meV per atom in nine of ten, but about one magnetic run in fifty ended in another state."}, "notes": ["A learned potential took the relaxation's first steps, and DFT finished it. No distortion of lower symmetry was looked for, except any that an order of spins or orbitals brings, so the crystal may be unstable against one.", "The hull is built from a list of measured and predicted phases of these elements, in the same method. Most of those were relaxed by a learned potential and then loosely by DFT, which in a few left the potential's cell as it was.", "The formation energy is relative to fcc Al, black As (not its usual form) and black P (measured enthalpies usually start from red P or else from white P, which lies higher).", "Our list of phases has no other structure of this formula, so none was compared.", "The gap in r²SCAN is typically 20 to 30% too narrow, by our tests."], "structure": {"cell": {"a": 5.578, "c": 11.148}, "sites": [["Al", "8d", 0.2611, 0.25, 0.125], ["As", "4a", 0, 0, 0], ["P", "4b", 0, 0, 0.5]], "relaxed_in": "r²SCAN", "before_relaxation": {"source": "a calculated one from the Alexandria database", "space_group": "I-42d", "cell": {"a": 5.619, "c": 11.223}, "sites": [["Al", "8d", 0.2625, 0.25, 0.125], ["As", "4a", 0, 0, 0], ["P", "4b", 0, 0, 0.5]]}}, "values": {"formation_energy_eV_per_atom": -0.683, "energy_above_hull_meV_per_atom": 3, "cohesive_energy_eV_per_atom": 4.04, "band_gap_eV": 1.84, "gap_is_direct": true, "least_direct_gap_eV": 1.84, "density_g_per_cm3": 3.06, "volume_Å3_per_atom": 21.68, "magnetic_order": "none", "dimensions_of_bonding": 3, "is_polar": false, "nearest_neighbours_Å": {"Al–P": 2.38, "Al–As": 2.45}, "neighbours": {"Al": "2 P at 2.38 Å and 2 As at 2.45 Å [AlP₂As₂ tetrahedron]", "As": "4 Al at 2.45 Å", "P": "4 Al at 2.38 Å"}, "shortest_distances_of_other_pairs_Å": {"Al–Al": 3.86}, "lowest_mixture_of_other_formulas": [{"formula": "AlAs", "space_group": "F-43m", "share_of_atoms": 0.5, "formation_energy_eV_per_atom": -0.626, "structure_is_from": "the Materials Project"}, {"formula": "AlP", "space_group": "F-43m", "share_of_atoms": 0.5, "formation_energy_eV_per_atom": -0.746, "structure_is_from": "the Materials Project"}], "energy_above_that_mixture_meV_per_atom": 3}, "notes_on_the_results": {"notes": ["Through its 2 As and 2 P, Al shares corners with 12 Al (Al–P/As–Al 108 to 111°).", "The relaxed crystal is itself among the listed phases, one from Alexandria.", "No moments survive from a start with parallel spins.", "The band gap is direct, at Γ."]}, "run_times": {"relaxation_and_ground_state": ["The learned potential PET-MAD, first guess at the structure, which DFT may not use (8 atoms): 11 s on 4 vCPUs (Intel Xeon).", "r²SCAN single point, 2 runs (8 atoms): 7 s (245 k-points) and 9 s (75 k-points, spin-polarised) on 4 vCPUs (AMD EPYC).", "r²SCAN relaxation (8 atoms, 75 k-points, 4 steps): 7 s on 4 vCPUs (AMD EPYC).", "r²SCAN single point with band energies, 2 runs (8 atoms, 75 k-points): 4 s (bands at 6 k-points) and 7 s (bands at 38 k-points) on 4 vCPUs (AMD EPYC).", "Together these used 3.0 vCPU-minutes."]}}